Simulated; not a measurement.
{"formula": "La3U2Tc4", "space_group": "C2/m", "property": "plasma frequency and Fermi velocity", "method": {"name": "r²SCAN", "program": "The DFT code and BoltzTraP2 26.3.1", "known_error": "In our tests on 28 metals, its plasma frequencies missed the measured ones by 13% in the median and were mostly too high, most of all in the magnets Fe and FeSn, at 1.7 and 2.6 times the measured."}, "notes": ["BoltzTraP2 interpolated the bands from 757 irreducible k-points. The sums over the Fermi surface are at 300 K, without spin–orbit coupling. The plasma frequency is Drude's, unscreened. All electrons are taken to have one mean free path λ, which isn't calculated. Correlations that make electrons heavier are left out.", "In reality an actinide's 5f bands are much changed by spin–orbit coupling and by correlation, which are left out, so these figures are only a rough guide wherever those bands reach the Fermi level.", "The remaining notes are on the crystal's structure and ground state.", "DFT can miss strong correlation in the 5f bands of uranium, so the real states at the Fermi level may be quite different."], "values": {"plasma_frequency_eV": 2.02, "rms_fermi_velocity_1e5_m_per_s": 1.98, "resistivity_times_mean_free_path_1e-16_ohm_m2": 26.2, "lowest_plasma_frequency_eV": 1.69, "highest_plasma_frequency_eV": 2.37, "resistivity_times_mean_free_path_along_best_axis_1e-16_ohm_m2": 20.0, "resistivity_times_mean_free_path_along_worst_axis_1e-16_ohm_m2": 34.8}, "structure": {"cell": {"a": 11.693, "b": 4.202, "c": 9.14, "beta": 103.56}, "sites": [["La", "2a", 0, 0, 0], ["La", "4i", 0.3756, 0, 0.6173], ["U", "4i", 0.3256, 0, 0.2225], ["Tc", "4i", 0.0915, 0, 0.645], ["Tc", "4i", 0.2642, 0, 0.9031]], "relaxed_in": "r²SCAN", "starting_structure": "a calculated one from the Alexandria database"}, "ground_state": {"method": "r²SCAN", "program": "dft", "energy_above_hull_meV_per_atom": 54, "magnetic_order": "none"}, "notes_on_the_results": {"notes": ["The plasma frequency is 2.37 eV along b, 1.93 along [101] and 1.69 at 13° from [10−1], with a root mean square of 2.02. On their own k-mesh, these sums have 0.97 states per eV and atom at the Fermi level.", "The resistivity times λ is 20.0 × 10⁻¹⁶ Ω m² along b, 28.0 at 3° from [101] and 34.8 at 12° from [10−1], with a harmonic mean of 26.2."]}, "run_times": {"this_property": ["r²SCAN single point with band energies, 5 runs (9 atoms, 225 k-points): from 19 s (bands at 111 k-points) to 48 s (bands at 320 k-points) on 16 vCPUs (Intel Xeon), summing to 2.6 min.", "BoltzTraP2, band interpolation and Boltzmann transport, 3 runs (9 atoms): from 3 s (8 bands, 111 irreducible k-points) to 4 s (9 bands, 757 irreducible k-points) on 4 vCPUs (AMD EPYC), summing to 11 s.", "Together these used 43 vCPU-minutes."]}}